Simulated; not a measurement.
{"formula": "Ca2TeI2", "space_group": "R-3m", "property": "relaxed structure and formation energy", "method": {"name": "r²SCAN+rVV10", "program": "our DFT code", "known_error": "On layered crystals in our tests, it missed measured formation enthalpies by 0.08 eV per atom and volumes by 1.9% on average. Its competing phases and elements may have used any of our builds. Put on one zero, their energies agreed within 0.13 meV per atom in nine of ten, but about one magnetic run in fifty ended in another state."}, "notes": ["A learned potential took the relaxation's first steps, and DFT finished it. No distortion of lower symmetry was looked for, except any that an order of spins or orbitals brings, so the crystal may be unstable against one.", "The values with spin–orbit coupling rest on a further run, with no atom moved. All the others leave it out. In our tests on six compounds, our DFT code and VASP differed by 0.01 eV per atom on average in the coupling's effect on the formation energy.", "The hull is built from a list of measured and predicted phases of these elements, in the same method. Most of those were relaxed by a learned potential and then loosely by DFT, which in a few left the potential's cell as it was.", "The formation energy is relative to fcc Ca, trigonal Te and solid I₂.", "The gap in r²SCAN+rVV10 is typically 20 to 30% too narrow, by our tests.", "With spin–orbit coupling a gap in r²SCAN+rVV10 is usually too narrow, so it needn't be nearer the real one than the gap without."], "values": {"formation_energy_eV_per_atom": -1.879, "energy_above_hull_meV_per_atom": 1, "cohesive_energy_eV_per_atom": 3.85, "band_gap_eV": 2.93, "gap_is_direct": false, "least_direct_gap_eV": 3.67, "density_g_per_cm3": 4.15, "volume_Å3_per_atom": 36.9, "magnetic_order": "none", "formation_energy_with_spin_orbit_eV_per_atom": -1.864, "band_gap_with_spin_orbit_eV": 2.66, "least_direct_gap_with_spin_orbit_eV": 3.55, "dimensions_of_bonding": 2, "is_polar": false, "nearest_neighbours_Å": {"Ca–I": 3.13, "Ca–Te": 3.18}, "neighbours": {"Ca": "3 I at 3.13 Å and 3 Te at 3.18 Å [CaI₃Te₃ octahedron]", "Te": "6 Ca at 3.18 Å", "I": "3 Ca at 3.13 Å"}, "lowest_mixture_of_other_formulas": [{"formula": "CaI2", "space_group": "P-3m1", "share_of_atoms": 0.6, "formation_energy_eV_per_atom": -1.849, "structure_is_from": "the Materials Project"}, {"formula": "CaTe", "space_group": "Fm-3m", "share_of_atoms": 0.4, "formation_energy_eV_per_atom": -1.927, "structure_is_from": "the Materials Project"}], "energy_above_that_mixture_meV_per_atom": 1}, "structure": {"cell": {"a": 4.477, "c": 31.881}, "sites": [["Ca", "6c", 0, 0, 0.3912], ["Te", "3a", 0, 0, 0], ["I", "6c", 0, 0, 0.2203]], "relaxed_in": "r²SCAN+rVV10", "before_relaxation": {"source": "a calculated one, made by putting other elements into a structure from the Materials Project or the Crystallography Open Database and relaxing it with the learned potential PET-OMat", "space_group": "R-3m", "cell": {"a": 4.549, "c": 33.025}, "sites": [["Ca", "6c", 0, 0, 0.3892], ["Te", "3a", 0, 0, 0], ["I", "6c", 0, 0, 0.2244]]}}, "notes_on_the_results": {"notes": ["Through its 3 Te and 3 I, Ca shares edges with 9 Ca, and corners with 3 Ca (Ca–Te–Ca 180°).", "The strongest bonds, judged by their lengths, form layers, and the shortest contact between those is I–I at 4.29 Å.", "Another structure of this formula, one from Alexandria in space group P-3m1, lies 1 meV per atom above the crystal, which counts as a tie, and has nearly the same volume.", "No moments survive from a start with parallel spins.", "The band gap is indirect, from Γ to the zone-boundary point k = (0, 0.5, 1). The least direct gap lies at the zone-boundary point k = (0, 0.5, 1). Here k is in the reciprocal axes of the conventional cell."]}, "run_times": {"relaxation_and_ground_state": ["Our DFT code, r²SCAN+rVV10 single point (5 atoms, 50 k-points, spin-polarised): 5 s on 4 vCPUs (AMD EPYC).", "Our DFT code, r²SCAN+rVV10 relaxation (5 atoms, 50 k-points, 6 steps): 11 s on 4 vCPUs (Intel Xeon Platinum 8488C).", "Our DFT code, r²SCAN+rVV10 relaxation (5 atoms, 338 k-points, 4 steps): 10 s on 16 vCPUs (AMD EPYC).", "Our DFT code, r²SCAN+rVV10 single point with band energies, 2 runs (5 atoms, 50 k-points): 8 s (bands at 20 k-points) and 14 s (bands at 49 k-points) on 4 vCPUs (AMD EPYC).", "Our DFT code, r²SCAN+rVV10 single point (5 atoms, 49 k-points): 6 s on 4 vCPUs (AMD EPYC).", "Our DFT code, r²SCAN+rVV10+SOC single point with band energies (5 atoms, 49 k-points, bands at 8 k-points): 12 s on 4 vCPUs (AMD EPYC).", "Our DFT code, r²SCAN+rVV10+SOC single point with band energies (5 atoms, 49 k-points, with a search for the band edges over many further k-points): 11 s on 16 vCPUs (AMD EPYC).", "Together these used 9.3 vCPU-minutes."]}}